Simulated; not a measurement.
{"title": "On amorphous Al₂O₃ with 7.2 F per nm², one Al atom takes 3 HCOO in exchange for the surface's halide", "sort": "ligand exchange", "process": "A model of a step in thermal atomic layer etching. Materials and reagents are varied systematically, so this pair needn't be a known or workable etch.", "surface": "amorphous Al₂O₃ with 7.2 F per nm². The reacting atom is one of the top Al atoms, chosen for its bonds to F. It starts with 2 O and 2 F as neighbours, of which 1 F is terminal.", "notation": "Each energy is that of its equation's right side less the left, so it's negative where energy is released. What isn't in square brackets is a gas.", "series": [{"series": "On fluorides and fluorinated surfaces, a metal atom takes 3 HCOO in exchange for the surface's halide", "what_changes": "the surface", "here": "amorphous Al₂O₃ with 7.2 F per nm²"}, {"series": "On surfaces of Al₂O₃ that end in a halide, a metal atom takes 3 HCOO in exchange for the surface's halide", "what_changes": "the face or the site", "here": "amorphous Al₂O₃ with 7.2 F per nm²"}, {"series": "On amorphous Al₂O₃ with 7.2 F per nm², one Al atom takes 3 of an anionic ligand in exchange for the surface's halide", "what_changes": "the ligand", "here": "HCOO"}, {"series": "On amorphous Al₂O₃ with 7.2 F per nm², one Al atom takes one HCOO after another", "what_changes": "their number", "here": 3}, {"series": "On fluorides and fluorinated surfaces, a metal atom takes as many HCOO as its valence", "what_changes": "the surface", "here": "amorphous Al₂O₃ with 7.2 F per nm²"}], "method": {"slab": "The slab was cut from a glass that the learned potential PET-MAD-S 1.6 quenched from the melt, and that r²SCAN+rVV10 relaxed to zero stress. Its lower part is held, and carries three split water molecules. That potential placed the water, and annealed the slab, and r²SCAN+rVV10 then chose among several forms. The top's F atoms took the places of the hydroxyls from four split water molecules. A search with that potential then led to a lower form of its top, which DFT confirmed and relaxed. For this record DFT relaxed all but the 52 held atoms of the slab's 103 (Al₃₆H₆O₅₃F₈), in a periodic cell of 10.36 by 10.70 Å at 90° (1.11 nm²) that is 30 Å high.", "dft": "Plane-wave PAW DFT in our DFT code, with a cutoff of 570 eV (around which the plane waves fade out), the Γ point alone, Gaussian smearing of 0.02 eV and a dipole correction. Each gas is one molecule in a box, at the same cutoff. Structures were converged on r²SCAN+rVV10's own forces, to 0.03 eV/Å unless a doubt says otherwise, by our optimiser, in which a learned potential only chooses the next point. Each energy is then a single point with a search for lower electronic states, magnetic ones included. The values in HSE06-D3(BJ), rev-vdW-DF2, RPBE and ωB97M-V are such single points on r²SCAN+rVV10's structures, and not those methods' own minima or saddles. RPBE has no dispersion term, so can put a state that dispersion binds, as it does a large adsorbed molecule, far too high.", "search": "Each changed surface was searched with the potential PET-MAD-S 1.6, learned from r²SCAN without spin, with D3(BJ) added, in 432 to 576 relaxations from random starts, short hot dynamics, ligands placed anew and hops of anions. Only forms in which every ligand is whole and bonded to the reacting atom, and no other metal atom has moved by over 1.6 Å, were counted. Those counts include a deeper search, from new starts and with more moves of anions, for the surface with 2 HCOO on its Al atom and 2 F fewer, the surface with 3 HCOO on its Al atom and 3 F fewer and the surface without its Al atom and 3 F. More starts were then made from these states' forms and their relatives' (with other ligands, or more or fewer, on this slab or a like one), and most were first relaxed and ranked with a second learned potential. Such a start led DFT to the given form of [the surface with 2 HCOO on its Al atom and 2 F fewer] and [the surface with 3 HCOO on its Al atom and 3 F fewer]. This record's counts and times leave out that ranking, and the starts that weren't kept. Molecules' shapes and spins were searched with the learned potential OrbMol-v2. DFT relaxed the lowest one or few of each, and its own lowest is given. A lower form may exist."}, "known_errors": ["This sort missed our check against the temperatures at which chlorosilanes and TiCl₄ begin to etch fluoride powders, which tests only an order. Over 17 cases, the energy of an atom's whole removal from one flat face in r²SCAN+rVV10 put 28 of 38 like pairs (74%) in the measured order, where the mark was 75% and chance gives 50%. Those cases rest on seven slabs, and no other ligand or sort of surface was tested.", "A search with twice the effort and another seed led DFT to a form of one of the changed surfaces over 0.1 eV lower in 11 of 46 repeated cases (by up to 1.33 eV). Those repeats were made without any deeper search. On halides, slabs with 1.5 to 2.1 times the atoms changed 12 cases' energies by 0.076 eV on average (2.1% of their mean size), and by at most 0.22. VASP, on the same structures and where it found the same total moments, changed 26 cases' energies by 0.035 eV on average (1.3% of their mean size), and by at most 0.18. A finer k-mesh changed 24 cases' energies by 0.007 eV on average (0.2% of their mean size), and by at most 0.08.", "With two or more ligands on the atom, one search alone can miss a far lower form. ", "Molecules and crystals passed our check of the changes between like cases, against measured or tabulated enthalpies, which include the vibrations that these energies lack. r²SCAN+rVV10's mean errors, with their shares of the enthalpies' mean size, were 0.17 eV (5%) for 19 sublimations of halides, 0.10 eV (9%) for 13 gaseous dimers and adducts, 0.31 eV (33%) for 9 gas reactions that each exchange two to four F for Cl (half of it from InF₃ alone) and 0.33 eV (35%) for 4 reactions that form gaseous acetylacetonates. In the first two groups its values mostly lie above the enthalpies. On r²SCAN+rVV10's structures the four shares were 4, 8, 50 and 52% in HSE06-D3(BJ); 11, 10, 39 and 46% in rev-vdW-DF2; 43, 42, 41 and 53% in RPBE; 4, 5, 35 and 24% in ωB97M-V.", "Energies are electronic ones, extrapolated to no smearing, with no zero-point, thermal or entropy terms and no spin–orbit coupling. They hold for this slab and coverage, and the slab's size wasn't varied for this case.", "These are differences between minima. No barrier was calculated, nor any decomposition of the ligands, and each gas is the one written molecule, though some would condense or form larger ones."], "doubts": ["This is one patch of 1.1 nm² of one glass, whose sites differ from each other and from other patches'."], "values": [{"quantity": "energy to take up the last ligand from its acid", "definition": "[the surface with 2 HCOO on its Al atom and 2 F fewer] + HCOOH → [the surface with 3 HCOO on its Al atom and 3 F fewer] + HF", "eV": {"r²SCAN+rVV10": 0.13, "HSE06-D3(BJ)": 0.13, "rev-vdW-DF2": 0.32, "ωB97M-V": 0.06}}, {"quantity": "energy for the atom to leave with its ligands", "definition": "[the surface with 3 HCOO on its Al atom and 3 F fewer] → [the surface without its Al atom and 3 F] + Al(HCOO)₃", "eV": {"r²SCAN+rVV10": 3.74, "HSE06-D3(BJ)": 3.6, "rev-vdW-DF2": 3.13, "ωB97M-V": 3.81}}, {"quantity": "energy for the atom to leave as its plain halide", "definition": "[the starting surface] → [the surface without its Al atom and 3 F] + AlF₃", "eV": {"r²SCAN+rVV10": 3.32, "HSE06-D3(BJ)": 3.21, "rev-vdW-DF2": 2.76, "RPBE": 1.75, "ωB97M-V": 3.16}, "agreement": "The 4 methods with dispersion agree on the sign, and span 0.56 eV, or 17% of r²SCAN+rVV10's value. RPBE, without dispersion, has the same sign as r²SCAN+rVV10."}, {"quantity": "energy of the whole removal from this site", "definition": "[the starting surface] + 3 HCOOH → [the surface without its Al atom and 3 F] + Al(HCOO)₃ + 3 HF", "eV": {"r²SCAN+rVV10": 3.11, "HSE06-D3(BJ)": 3.06, "rev-vdW-DF2": 2.78, "RPBE": 2.13, "ωB97M-V": 2.97}, "agreement": "The 4 methods with dispersion agree on the sign, and span 0.33 eV, or 11% of r²SCAN+rVV10's value. RPBE, without dispersion, has the same sign as r²SCAN+rVV10."}], "notes": ["With 2 HCOO, the Al atom has moved 2.9 Å from its site.", "With 3 HCOO, the Al atom has moved 3.0 Å from its site."], "states": {"about": "All of these are r²SCAN+rVV10's, unless a key names another method. An atom's number is its place in the cell, and a bonded neighbour is any atom within about 1.3 times the sum of the covalent radii. A slab's gap and edges are those of the whole thin slab at its k-points, surface states and underside included, so they aren't the material's own. Where a molecule has no bound empty level, its LUMO is a state of its box. The dipole is the whole cell's, and is positive where its positive end is on top. Numbers differ from state to state. Positions are those of the reacting atom, its ligands and their bonded neighbours, or of the atoms around a vacancy, with the vacuum along +z.", "each": [{"state": "the starting surface", "formula": "Al₃₆H₆O₅₃F₈", "bonded_neighbours_Å": {"Al84": "F101 1.64, F100 1.75, O86 1.78, O87 1.80"}, "bonds_that_tie_it_to_the_surface_Å": {"Al84": [1.75, 1.78, 1.8]}, "bader_charges_e": {"Al84": 2.6}, "gap_eV": {"r²SCAN+rVV10": 4.63, "HSE06-D3(BJ)": 5.66}, "band_edges_from_the_vacuum_eV": {"r²SCAN+rVV10": {"highest_filled": -8.27, "lowest_empty": -3.63}, "HSE06-D3(BJ)": {"highest_filled": -9.13, "lowest_empty": -3.47}}, "dipole_e_Å": -1.2, "positions_Å": "Al84 7.92 0.13 15.73; O86 7.71 1.89 15.75; O87 6.61 -0.63 14.77; F100 9.49 0.29 14.96; F101 8.12 -0.68 17.14"}, {"state": "the surface with 2 HCOO on its Al atom and 2 F fewer", "formula": "Al₃₆C₂H₈O₅₇F₆", "other_starts_relaxed_by_dft_lie_higher_by_eV": [0.58, 0.73, 0.74, 0.76], "bonded_neighbours_Å": {"Al84": "F101 1.81, O87 1.86, O102 1.87, O106 1.91, O108 1.95, O78 2.00, C107 2.26"}, "bonds_that_tie_it_to_the_surface_Å": {"Al84": [1.81, 1.86, 2.0]}, "ligands'_bonds_to_metal_atoms_Å": ["HCOO: O102–Al84 1.87, O104–Al89 1.82", "HCOO: O106–Al84 1.91, C107–Al84 2.26, O108–Al84 1.95"], "rise_from_its_starting_place_Å": 0.55, "bader_charges_e": {"Al84": 2.61, "O102": -1.35, "O104": -1.37, "O106": -1.33, "O108": -1.32, "sum over the ligands": -1.73}, "gap_eV": {"r²SCAN+rVV10": 4.64, "HSE06-D3(BJ)": 5.68}, "dipole_e_Å": -0.68}, {"state": "the surface with 3 HCOO on its Al atom and 3 F fewer", "formula": "Al₃₆C₃H₉O₅₉F₅", "other_starts_relaxed_by_dft_lie_higher_by_eV": [0.22, 0.44, 0.46, 0.47, 0.5], "bonded_neighbours_Å": {"Al83": "O86 1.82, O111 1.83, O101 1.90, O105 1.91, O77 1.94, F100 1.89"}, "bonds_that_tie_it_to_the_surface_Å": {"Al83": [1.82, 1.89, 1.94]}, "ligands'_bonds_to_metal_atoms_Å": ["HCOO: O101–Al83 1.90, O103–Al88 1.88", "HCOO: O105–Al83 1.91, O107–Al87 1.97, O107–Al88 2.04", "HCOO: O109–Al72 1.91, O111–Al83 1.83"], "rise_from_its_starting_place_Å": 0.36, "bader_charges_e": {"Al83": 2.62, "O101": -1.37, "O103": -1.35, "O105": -1.33, "O107": -1.4, "O109": -1.34, "O111": -1.36, "sum over the ligands": -2.62}, "gap_eV": {"r²SCAN+rVV10": 4.13, "HSE06-D3(BJ)": 5.5}, "band_edges_from_the_vacuum_eV": {"r²SCAN+rVV10": {"highest_filled": -6.83, "lowest_empty": -2.7}, "HSE06-D3(BJ)": {"highest_filled": -7.65, "lowest_empty": -2.15}}, "dipole_e_Å": -0.31, "positions_Å": "Al72 2.91 -2.36 14.82; O77 6.69 -3.50 14.85; Al83 6.06 -2.15 16.09; O86 6.65 -0.96 14.84; Al87 10.07 -3.74 14.29; Al88 7.60 -5.06 15.43; F100 4.71 -2.35 14.78; O101 5.41 -3.54 17.20; C102 6.03 -4.52 17.70; O103 7.06 -5.05 17.23; H104 5.64 -4.93 18.64; O105 7.76 -2.19 16.98; C106 8.86 -2.67 16.68; O107 9.05 -3.74 15.98; H108 9.77 -2.17 17.04; O109 2.96 -1.95 16.68; C110 3.76 -1.22 17.31; O111 4.99 -1.04 17.08; H112 3.35 -0.66 18.17"}, {"state": "HCOOH", "formula": "CH₂O₂", "bonded_neighbours_Å": {"H1": "O2 0.97"}, "bader_charges_e": {"H1": 0.59, "O4": -1.21}}, {"state": "HF", "formula": "HF", "bonded_neighbours_Å": {"H1": "F2 0.92"}, "bader_charges_e": {"H1": 0.72, "F2": -0.72}}, {"state": "the surface without its Al atom and 3 F", "formula": "Al₃₅H₆O₅₃F₅", "other_starts_relaxed_by_dft_lie_higher_by_eV": [0.28, 0.71], "bonded_neighbours_Å": {"O84": "Al82 1.69, Al75 1.70", "Al82": "O74 1.68, O84 1.69, O53 1.78, O85 1.92", "Al72": "O74 1.68, O78 1.76, O70 1.80, O59 1.88", "O85": "Al60 1.76, Al51 1.79, Al82 1.92", "Al63": "O77 1.72, O52 1.79, O66 1.80, O48 1.81", "Al60": "O67 1.76, O85 1.76, O47 1.77, O48 1.79", "Al62": "O80 1.75, O67 1.79, O53 1.79, O69 1.83", "Al51": "O85 1.79, O38 1.80, O64 1.82, O59 1.85"}, "gap_eV": {"r²SCAN+rVV10": 4.07, "HSE06-D3(BJ)": 5.1}, "dipole_e_Å": -1.22, "positions_Å": "Al51 5.98 -0.50 11.75; Al60 8.16 1.92 12.06; Al62 6.11 3.45 13.72; Al63 11.06 1.40 13.57; Al72 7.09 -2.19 13.90; Al82 6.81 0.66 14.44; O84 8.17 1.27 15.23; O85 7.17 0.56 12.56"}, {"state": "Al(HCOO)₃", "formula": "AlC₃H₃O₆", "bonded_neighbours_Å": {"Al1": "O4 1.92, O8 1.92, O2 1.92, O12 1.92, O10 1.92, O6 1.92, C3 2.24, C7 2.24, C11 2.24"}, "bader_charges_e": {"Al1": 2.58, "O2": -1.32, "O4": -1.32, "O6": -1.32, "O8": -1.32, "O10": -1.32, "O12": -1.32}, "homo_lumo_gap_eV": {"r²SCAN+rVV10": 6.52, "HSE06-D3(BJ)": 7.87}, "positions_Å": "Al1 7.97 8.92 8.78; O2 8.67 9.26 10.54; C3 9.78 9.48 9.98; O4 9.84 9.38 8.72; H5 10.66 9.76 10.57; O6 6.33 8.06 9.29; C7 6.94 6.96 9.16; O8 8.16 7.00 8.81; H9 6.44 6.01 9.34; O10 7.57 9.13 6.91; C11 7.20 10.31 7.20; O12 7.28 10.67 8.41; H13 6.82 10.99 6.43"}, {"state": "AlF₃", "formula": "AlF₃", "bonded_neighbours_Å": {"Al1": "F4 1.63, F3 1.63, F2 1.63"}, "bader_charges_e": {"Al1": 2.6, "F4": -0.87}}]}, "run_times": ["r²SCAN+rVV10 relaxation in our DFT code, with the learned potential PET-MAD choosing the steps, 18 runs (99 to 112 atoms): 34 to 264 s each on 16 vCPUs (AMD EPYC, AMD EPYC 9755, Intel Xeon, Intel Xeon 6975P-C).", "r²SCAN+rVV10 single point in our DFT code, with a search for lower electronic states, 18 runs (99 to 112 atoms): 38 to 176 s each on 16 vCPUs (AMD EPYC, AMD EPYC 9755, Intel Xeon).", "search for low forms with the learned potential PET-MAD and D3(BJ), 9 runs (99 to 112 atoms): 1,199 to 4,051 s each on 16 vCPUs (AMD EPYC).", "search for low forms with the learned potential PET-MAD and D3(BJ) (103 atoms): 2,153 s on 32 vCPUs (Intel Xeon).", "rev-vdW-DF2 single point in our DFT code, with a search for lower electronic states, 5 runs (99 to 112 atoms): 43 to 79 s each on 16 vCPUs (AMD EPYC, AMD EPYC 9755, Intel Xeon).", "RPBE single point in our DFT code, with a search for lower electronic states, 5 runs (99 to 112 atoms): 21 to 43 s each on 16 vCPUs (AMD EPYC, AMD EPYC 9755).", "HSE06-D3(BJ) single point in our DFT code, with a search for lower electronic states, 2 runs (99 to 103 atoms): 13 to 14 s each on one H200.", "ωB97M-V single point in our DFT code, with a search for lower electronic states, 2 runs (99 to 103 atoms): 22 to 26 s each on one H200.", "HSE06-D3(BJ) single point in our DFT code, with a search for lower electronic states, 2 runs (109 to 112 atoms): 17 to 20 s each on one H100.", "ωB97M-V single point in our DFT code, with a search for lower electronic states, 2 runs (109 to 112 atoms): 25 to 30 s each on one H100.", "search for a molecule's low forms with the learned potential OrbMol-v2, 4 runs (2 to 13 atoms): 11 to 40 s each on 8 vCPUs (AMD EPYC).", "r²SCAN+rVV10 relaxation of a molecule in our DFT code, with the learned potential OrbMol-v2 choosing the steps, 4 runs (2 to 13 atoms): 12 to 40 s each on 16 vCPUs (AMD EPYC).", "r²SCAN+rVV10 single point of a molecule in our DFT code, with a search for lower electronic states, 4 runs (2 to 13 atoms): 29 to 101 s each on 8 vCPUs (AMD EPYC).", "rev-vdW-DF2 single point of a molecule in our DFT code, with a search for lower electronic states, 4 runs (2 to 13 atoms): 18 to 66 s each on 8 vCPUs (AMD EPYC).", "RPBE single point of a molecule in our DFT code, with a search for lower electronic states, 4 runs (2 to 13 atoms): 9 to 40 s each on 8 vCPUs (AMD EPYC).", "HSE06-D3(BJ) single point of a molecule in our DFT code, with a search for lower electronic states, 3 runs (2 to 5 atoms): 19 to 28 s each on 8 vCPUs (AMD EPYC).", "ωB97M-V single point of a molecule in our DFT code, with a search for lower electronic states, 3 runs (2 to 5 atoms): 63 to 72 s each on 8 vCPUs (AMD EPYC).", "HSE06-D3(BJ) single point of a molecule in our DFT code, with a search for lower electronic states (13 atoms): 14 s on one H200.", "ωB97M-V single point of a molecule in our DFT code, with a search for lower electronic states (13 atoms): 21 s on one H200.", "HSE06-D3(BJ) single point in our DFT code, with a search for lower electronic states (99 atoms): 328 s on 16 vCPUs (Intel Xeon).", "ωB97M-V single point in our DFT code, with a search for lower electronic states (99 atoms): 531 s on 16 vCPUs (Intel Xeon)."]}